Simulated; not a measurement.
{"formula": "KGaBiH", "space_group": "P3m1", "property": "orbital make-up of the electronic states", "method": {"name": "r²SCAN+rVV10, with Löwdin's projections of the states", "program": "our DFT code", "known_error": "In our tests on 61 crystals, our DFT code and VASP agreed within 0.05 eV on a centre and 1 point on a share nine times in ten, but another choice of orbitals often changes a share by 10 to 60% of itself, and typically moves a centre by 0.1 eV, or by 0.3 for an early metal's d and 0.7 for a metal's p."}, "notes": ["Our DFT code projects the states on free atoms' orbitals, made orthogonal by Löwdin's method, and our own script averages over energy, so counts and shares are approximate.", "A shell's centre is the mean energy of the middle 80% of its filled states, over all its element's atoms, and its marks are the means around their 10% and 90% points. Its count includes its share of the bonds, so a formally empty shell has one too.", "Energies are from the valence-band top, and states are counted down to −12 eV, or −17 for K 3p, Ga 4s, Ga 4p, Bi 6s and Bi 6p. A shell may have gaps between its marks, so its centre is a mean and needn't be a level. Weight in a distant band can pull a mark far out, and the centre too.", "The shares of the highest filled and the lowest empty state are means over any states that are degenerate with them. Those within 0.3 eV can differ, since a flatter band nearby can outweigh that state.", "The rest of the states lies in shells that aren't named, such as most elements' outer s, or in no orbital, as between the atoms. Most metals' empty p shells aren't projected on, so their neighbours' counts and shares take in part of that weight.", "These states are calculated without spin–orbit coupling, which would split Bi 6p, and could mix or swap the make-up of the band edges.", "The remaining notes are on the crystal's structure and ground state.", "Without spin–orbit coupling, the gap in r²SCAN+rVV10 of a compound of Pb, Bi or Po can be far wider than the real one, as it is in PbTe and Bi₂Te₃.", "With spin–orbit coupling a gap in r²SCAN+rVV10 is usually too narrow, so it needn't be nearer the real one than the gap without."], "caution": "Some of these results are doubtful; see the notes after them.", "structure": {"cell": {"a": 4.448, "c": 5.894}, "sites": [["K", "1a", 0, 0, 0], ["Ga", "1b", "1/3", "2/3", 0.3875], ["Bi", "1c", "2/3", "1/3", 0.5565], ["H", "1b", "1/3", "2/3", 0.1105]], "relaxed_in": "r²SCAN+rVV10", "starting_structure": "a calculated one from the Alexandria database"}, "values": {"filled_shells": {"K 3p": {"electrons_per_atom": 6.0, "centre_eV": -14.63, "lower_mark_eV": -14.7, "upper_mark_eV": -14.6}, "Ga 4s": {"electrons_per_atom": 1.1, "centre_eV": -6.77, "lower_mark_eV": -10.6, "upper_mark_eV": -3.2}, "Ga 4p": {"electrons_per_atom": 2.1, "centre_eV": null, "lower_mark_eV": null, "upper_mark_eV": -1.0}, "Bi 6s": {"electrons_per_atom": 1.6, "centre_eV": -10.52, "lower_mark_eV": -11.4, "upper_mark_eV": -6.6}, "Bi 6p": {"electrons_per_atom": 3.6, "centre_eV": -1.89, "lower_mark_eV": -5.1, "upper_mark_eV": -0.9}, "H 1s": {"electrons_per_atom": 1.2, "centre_eV": -4.57, "lower_mark_eV": -6.9, "upper_mark_eV": -1.3}}, "shares_within_0.3_eV_of_the_valence_band_top_percent": {"Bi 6p": 68, "Ga 4p": 30, "the rest": 1}, "shares_within_0.3_eV_of_the_conduction_band_bottom_percent": {"Ga 4s": 32, "Bi 6p": 24, "Bi 6s": 16, "Ga 4p": 15, "H 1s": 1, "the rest": 10}, "shares_of_the_highest_filled_state_percent": {"Bi 6p": 71, "Ga 4p": 28, "the rest": 1}, "shares_of_the_lowest_empty_state_percent": {"Ga 4s": 36, "Bi 6p": 21, "Bi 6s": 18, "Ga 4p": 13, "the rest": 12}}, "ground_state": {"method": "r²SCAN+rVV10", "program": "our DFT code", "energy_above_hull_meV_per_atom": 0, "magnetic_order": "none"}, "notes_on_the_results": {"notes": ["Part of Ga 4p lies far down, among the s bands, which pull its lower mark down to −10.0 eV, and can pull its centre too, which comes out at −3.27 eV, so neither is given as a value.", "The highest energy at which K 3p holds most of the states is −14.51 eV, and the next band begins 2.85 eV above that.", "At the conduction-band bottom the band is so light that few k-points lie near it, so the shares within 0.3 eV of it may be off by 10 points."]}, "run_times": {"this_property": ["Our DFT code, r²SCAN+rVV10 single point with density of states (4 atoms, 320 k-points, 2,250-point k-mesh for the density of states): 43 s on 4 vCPUs (Intel Xeon)."]}}